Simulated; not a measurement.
{"formula": "V8W3Al", "space_group": "R3m", "property": "electric field gradients and quadrupole couplings", "method": {"name": "r²SCAN", "program": "dft", "known_error": "In our tests on 74 crystals, 83 quadrupole couplings of various elements lay typically 10% from the measured ones, and within 25% four times in five, though small ones can be far off."}, "notes": ["The gradients are for atoms at rest. Vzz is the tensor's principal value of largest size. A coupling is the size of eQVzz/h, for the isotope's tabulated quadrupole moment Q (Stone, IAEA, INDC(NDS)-0833, 2021). A site's number counts its element's sites in the structure's order.", "Spin–orbit coupling is left out, which can move the gradients at and beside W. In our tests it moved some heavy elements' by next to nothing, and Bi's in Bi₂Se₃ by over half.", "We haven't compared a gradient at W1, W2 and W3 with measurement, so the known error doesn't cover it."], "caution": "Some of these results are doubtful; see the notes after them.", "values": {"sites": {"V1": {"Vzz_1e21_V_per_m2": null}, "V2": {"Vzz_1e21_V_per_m2": 2.59, "asymmetry": 0.0, "isotope": "51V", "quadrupole_coupling_size_MHz": 3.26, "highest_NQR_line_MHz": 0.698}, "V3": {"Vzz_1e21_V_per_m2": -2.52, "asymmetry": 0.89, "isotope": "51V", "quadrupole_coupling_size_MHz": 3.17, "highest_NQR_line_MHz": 0.62}, "V4": {"Vzz_1e21_V_per_m2": -2.82, "asymmetry": 0.18, "isotope": "51V", "quadrupole_coupling_size_MHz": 3.55, "highest_NQR_line_MHz": 0.759}, "W1": {"Vzz_1e21_V_per_m2": 5.71, "asymmetry": 0.0}, "W2": {"Vzz_1e21_V_per_m2": -7.76, "asymmetry": 0.0}, "W3": {"Vzz_1e21_V_per_m2": -1.92, "asymmetry": 0.0}, "Al": {"Vzz_1e21_V_per_m2": 0.17, "asymmetry": 0.0, "Vzz_axis": "along c (towards a neighbouring W)", "isotope": "27Al", "quadrupole_coupling_size_MHz": 0.598, "highest_NQR_line_MHz": 0.179}}}, "structure": {"cell": {"a": 4.897, "c": 24.251}, "sites": [["V", "3a", 0, 0, 0], ["V", "3a", 0, 0, 0.4979], ["V", "9b", 0.1664, 0.8336, 0.0821], ["V", "9b", 0.1667, 0.8333, 0.5813], ["W", "3a", 0, 0, 0.1857], ["W", "3a", 0, 0, 0.687], ["W", "3a", 0, 0, 0.8114], ["Al", "3a", 0, 0, 0.3113]], "relaxed_in": "r²SCAN", "starting_structure": "a calculated one from the Alexandria database"}, "ground_state": {"method": "r²SCAN", "program": "dft", "energy_above_hull_meV_per_atom": 99, "magnetic_order": "none"}, "notes_on_the_results": {"notes": ["In 10²¹ V/m², Vzz comes out as −0.28 (asymmetry 0.00) at V1. That isn't given as a value, since it changes much with the k-points.", "By Löwdin's projections, Al's p orbital along the axis of Vzz holds 0.91 electrons, and the two across it 0.92 each on average. These counts move charge from anions to cations, so they compare only between sites with like neighbours, and to about 0.03 electron. In our tests an imbalance of under 0.2 electron followed the gradient poorly.", "At V2, V3, V4, W1, W2 and W3, a coarser mesh of k-points may change the gradient by up to a quarter, or by 0.04 × 10²¹ V/m² where it is small.", "Where the asymmetry is near 1, Vzz's sign and axis say little."]}, "run_times": {"this_property": ["r²SCAN single point with electric field gradients (12 atoms, 1,323 k-points): 21 s on 16 vCPUs (AMD EPYC).", "r²SCAN single point with electric field gradients (12 atoms, 500 k-points): 31 s on 4 vCPUs (AMD EPYC).", "r²SCAN single point (12 atoms, 500 k-points): 36 s on 4 vCPUs (AMD EPYC).", "Together these used 10 vCPU-minutes."]}}